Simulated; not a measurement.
{"formula": "Sc4RuAl", "space_group": "C2/c", "property": "plasma frequency and Fermi velocity", "method": {"name": "r²SCAN", "program": "The DFT code and BoltzTraP2 26.3.1", "known_error": "In our tests on 28 metals, its plasma frequencies missed the measured ones by 13% in the median and were mostly too high, most of all in the magnets Fe and FeSn, at 1.7 and 2.6 times the measured."}, "notes": ["BoltzTraP2 interpolated the bands from 5113 irreducible k-points. The sums over the Fermi surface are at 300 K, without spin–orbit coupling. The plasma frequency is Drude's, unscreened. All electrons are taken to have one mean free path λ, which isn't calculated. Correlations that make electrons heavier are left out."], "caution": "The crystal's structure or ground state is in some doubt; see the notes after the results.", "structure": {"cell": {"a": 8.015, "b": 11.871, "c": 5.755, "beta": 107.47}, "sites": [["Sc", "8f", 0.1076, 0.1703, 0.0473], ["Sc", "8f", 0.2112, 0.4199, 0.3926], ["Ru", "4e", 0, 0.0021, 0.25], ["Al", "4e", 0, 0.6256, 0.25]], "relaxed_in": "r²SCAN", "starting_structure": "a guess, made by putting other elements into a known structure and scaling its cell"}, "values": {"plasma_frequency_eV": 2.11, "rms_fermi_velocity_1e5_m_per_s": 1.97, "resistivity_times_mean_free_path_1e-16_ohm_m2": 23.5, "lowest_plasma_frequency_eV": 1.98, "highest_plasma_frequency_eV": 2.29, "resistivity_times_mean_free_path_along_best_axis_1e-16_ohm_m2": 20.7, "resistivity_times_mean_free_path_along_worst_axis_1e-16_ohm_m2": 26.4}, "ground_state": {"method": "r²SCAN", "program": "dft", "energy_above_hull_meV_per_atom": 100, "magnetic_order": "none"}, "notes_on_the_results": {"notes": ["The plasma frequency is 2.29 eV along [10−1], 2.06 along b and 1.98 at 21° from [101], with a root mean square of 2.11. On their own k-mesh, these sums have 0.95 states per eV and atom at the Fermi level.", "The resistivity times λ is 20.7 × 10⁻¹⁶ Ω m² at 11° from [10−1], 24.2 along b and 26.4 at 9° from [101], with a harmonic mean of 23.5.", "The remaining notes are on the crystal's structure and ground state.", "Another structure of this formula, one from Alexandria in space group F-43m, lies 72 meV per atom below the crystal."]}, "run_times": {"this_property": ["r²SCAN single point with band energies, 13 runs (12 atoms, 200 k-points): from 11 s (bands at 250 k-points) to 50 s (bands at 1,278 k-points) on 16 vCPUs (AMD EPYC), summing to 6.1 min.", "BoltzTraP2, band interpolation and Boltzmann transport, 4 runs (12 atoms, 9 bands): from 3 s (89 irreducible k-points) to 15 s (1,733 irreducible k-points) on 4 vCPUs (Intel Xeon), summing to 26 s.", "BoltzTraP2, band interpolation and Boltzmann transport (12 atoms, 9 bands, 5,113 irreducible k-points): 75 s on 32 vCPUs (Intel Xeon).", "Together these used 2.3 vCPU-hours."]}}